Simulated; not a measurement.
{"formula": "C4H4Mn3O10P2", "space_group": "P-1", "property": "magnetic ordering temperature, exchange couplings and magnons", "method": {"name": "r²SCAN+U+rVV10 (U = 1.7 eV on Mn) fit to collinear orders' energies, with a classical Monte Carlo", "program": "The DFT code and UppASD 6.0.2", "known_error": "On oxides and fluorides with a U it was mostly too low, and came within a quarter of the measured ordering temperature for 7 of 9 in our first test but only 1 of 11 in a second, where it gave 0.1 to 2 times the measured one, and it was far too high for a ferromagnetic iodide."}, "notes": ["These values belong to the calculated collinear order, which may well not be the real one, and another order would have others.", "The couplings are from the energies of collinear orders, with the relaxed crystal held. 25 runs were made, in cells of up to 92 atoms. The k-meshes have 12 to 24 points.", "The model leaves out anisotropy, which can hold a collinear order against a small gain.", "The Curie–Weiss temperature is much rougher than an ordering temperature, and can have the wrong sign where couplings compete.", "A coupling's neighbours are the number of such pairs that an atom of its first site has, on average.", "With the same couplings, quantum spins S would have mean-field and Curie–Weiss temperatures (S + 1)/S times as large as these classical ones.", "With a U the couplings and magnons may still be too strong. Classical spins order too low, which can hide that in the temperature.", "An element's sites are numbered as they come in the structure.", "The remaining notes are on the crystal's structure and ground state.", "In our tests on oxides of divalent Mn or Ni, the gap in r²SCAN with a U was mostly too narrow, by up to 1.8 eV.", "r²SCAN+U+rVV10 can choose the wrong magnetic order, or give one to a crystal that really has none."], "caution": "Some of these results are doubtful; see the notes after them.", "values": {"curie_temperature_K": null, "mean_field_temperature_K": null, "curie_weiss_temperature_K": -17, "model_keeps_the_order": false, "magnon_bandwidth_meV": null, "mean_spins_with_what_they_induce_μB": {"Mn1": 5.0, "Mn2": 5.0, "Mn3": 5.0}, "chief_couplings": [{"pair": "Mn1–Mn2", "distance_Å": 3.44, "neighbours": 1, "spins": "opposed", "J_meV": -1.33}, {"pair": "Mn1–Mn2", "distance_Å": 5.53, "neighbours": 1, "spins": "opposed", "J_meV": -0.72}, {"pair": "Mn2–Mn3", "distance_Å": 3.57, "neighbours": 1, "spins": "opposed", "J_meV": -1.83}, {"pair": "Mn2–Mn3", "distance_Å": 5.63, "neighbours": 1, "spins": "opposed", "J_meV": -1.87}, {"pair": "Mn2–Mn2", "distance_Å": 4.14, "neighbours": 1, "spins": "parallel", "J_meV": 1.01}, {"pair": "Mn3–Mn3", "distance_Å": 5.0, "neighbours": 1, "spins": "parallel", "J_meV": -0.69}, {"pair": "Mn1–Mn1", "distance_Å": 5.23, "neighbours": 1, "spins": "parallel", "J_meV": -1.05}, {"pair": "Mn1–Mn3", "distance_Å": 5.4, "neighbours": 1, "spins": "parallel", "J_meV": -0.54}]}, "structure": {"cell": {"a": 6.399, "b": 8.325, "c": 9.975, "alpha": 106.95, "beta": 96.44, "gamma": 101.45}, "sites": [["Mn", "2i", 0.0979, 0.3225, 0.4499], ["Mn", "2i", 0.1941, 0.9425, 0.8783], ["Mn", "2i", 0.3901, 0.1179, 0.6168], ["H", "2i", 0.0335, 0.3175, 0.9278], ["H", "2i", 0.1015, 0.5825, 0.1803], ["H", "2i", 0.4371, 0.6349, 0.847], ["H", "2i", 0.4652, 0.5035, 0.292], ["C", "2i", 0.1053, 0.7015, 0.154], ["C", "2i", 0.2309, 0.2743, 0.1665], ["C", "2i", 0.3185, 0.7577, 0.108], ["C", "2i", 0.4609, 0.3695, 0.2336], ["P", "2i", 0.0742, 0.8584, 0.3153], ["P", "2i", 0.4237, 0.7183, 0.6363], ["O", "2i", 0.0157, 0.0134, 0.2825], ["O", "2i", 0.0806, 0.3167, 0.2332], ["O", "2i", 0.1117, 0.2296, 0.6252], ["O", "2i", 0.1831, 0.1551, 0.0492], ["O", "2i", 0.202, 0.5955, 0.5612], ["O", "2i", 0.2872, 0.907, 0.4211], ["O", "2i", 0.3257, 0.827, 0.0119], ["O", "2i", 0.3926, 0.897, 0.7164], ["O", "2i", 0.4199, 0.2775, 0.4685], ["O", "2i", 0.4862, 0.7335, 0.1714]], "relaxed_in": "r²SCAN+U+rVV10 (U = 1.7 eV on Mn)", "starting_structure": "a measured one from the Crystallography Open Database"}, "ground_state": {"method": "r²SCAN+U+rVV10", "program": "dft", "energy_above_hull_meV_per_atom": 130, "magnetic_order": "ferrimagnetic", "kind_of_order_is_decided_in_this_method": false}, "notes_on_the_results": {"notes": ["They are fitted to E = −Σ J e·e over pairs of unit vectors, so a positive J favours parallel spins. There are 16 couplings, out to 5.7 Å, which take in those of longer bonds. Of the couplings, 8 are too small to tell from none, and taken as none. The fit has no separate term for one bond within that reach, at 5.68 Å, so its coupling is either missing or taken in by others. The fit misses the energies by 0.17 meV per spin, where those energies span 4.4 meV per spin. So large a misfit could hide weak couplings that matter, so the results are rough.", "All of one atom's couplings add up to: Mn1 +0.47, Mn2 +6.77, Mn3 +2.48 meV. In such a sum each counts as positive where it favours this order. In the model, parallel spins lie 3.8 meV per spin above this order, with the structure held.", "Cooled in UppASD, the model ends in a spiral or canted state, 0.73 meV per spin below this order. That gain is 31.1% of the cooled state's energy. In that state the Mn1–Mn1 pairs at 5.23 Å that are parallel in this order have a mean cosine of −0.82, and the Mn1–Mn3 pairs at 5.40 Å that are parallel in this order have a mean cosine of −0.75.", "In a classical Monte Carlo (UppASD) the cooled state orders at 5.9 K, against 20 K in mean field. Since that state isn't the collinear order that was calculated, neither of its temperatures is given as a value. In a ferrimagnet the Curie–Weiss temperature describes only the susceptibility far above the transition, and says little about the transition itself.", "The remaining notes are on the crystal's structure and ground state.", "The magnetic order is undecided, since the lowest states are too close to rank with confidence.", "The gap depends on the order: in r²SCAN+U+rVV10 and on the same k-points, another state, with opposed spins and no net moment, has a gap that is 0.18 eV wider."]}, "run_times": {"this_property": ["r²SCAN+U+rVV10 single point, 25 runs (spin-polarised): from 16 s (46 atoms, 24 k-points) to 41 s (92 atoms, 12 k-points) on 16 vCPUs (AMD EPYC), summing to 11 min.", "UppASD, classical Heisenberg Monte Carlo temperature scan with the model's ground state (6 spins and 13 couplings per cell, supercells of some thousands of spins): 30 s on 16 vCPUs (AMD EPYC).", "Together these used 2.9 vCPU-hours."]}}